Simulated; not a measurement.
{"formula": "LuPt3", "space_group": "Pm-3m", "property": "optical response and colour of a metal", "method": {"name": "r²SCAN", "program": "dft", "known_error": "In our tests on 21 metals, its reflectance near 633 nm missed the measured one by 4 percentage points in the median, but by 19 to 28 in copper, TiN and AuAl₂, and in an earlier test by 38 in VN."}, "notes": ["The spectrum is that of independent particles, without local fields or spin–orbit coupling. The free electrons' damping isn't calculated, but taken as 0.1 eV. The transitions between bands are smeared by 0.1 eV, and their lifetimes, which would smooth peaks and dips, are left out.", "A reflectance is a flat surface's at normal incidence, and the colour is that of its mirror reflection in daylight. They and ε are means over polarisations. The film is free-standing and has that mean ε, and the sunlight is AM1.5G. The sphere is far smaller than the wavelength, and a value for a range is a mean over photon energy.", "The lowest plasmon is taken as the first energy at which ε₁ rises through zero with an ε₂ under 2, or under 5 if that zero is sharp. The strongest peak of energy loss can lie far higher. Over 8 eV ε₁ often grazes zero, so the plasmon can be many eV wide, and another zero could have counted. Its energy hasn't been tested against measurement."], "structure": {"cell": {"a": 4.052}, "sites": [["Lu", "1a", 0, 0, 0], ["Pt", "3c", 0, 0.5, 0.5]], "relaxed_in": "r²SCAN", "starting_structure": "a measured one from the Crystallography Open Database"}, "values": {"unscreened_plasma_energy_of_free_electrons_eV": 5.02, "lowest_plasmon_eV": 13.75, "interband_onset_eV": null, "reflectance_percent": {"450 nm": 65, "550 nm": 56, "633 nm": 46, "650 nm": 46}, "permittivity_at_633_nm": {"ε1": 17, "ε2": 17}, "interband_ε2": {"0.5 eV": 12, "0.75 eV": 18, "1 eV": 21, "1.25 eV": 22, "1.5 eV": 15, "2 eV": 17, "3 eV": 19, "5 eV": 12}, "colour_CIELAB": {"L*": 79, "a*": -4, "b*": -9, "C*": 10}, "sunlight_absorbed_by_an_opaque_piece_percent": 44, "daylight_through_a_10_nm_film_percent": 14, "absorption_of_a_small_sphere_in_water_um2_per_um3": {"400 to 700 nm": 7.7, "700 to 1350 nm": 5.6}, "mean_interband_ε2_from_800_to_2500_nm": 19}, "ground_state": {"method": "r²SCAN", "program": "dft", "energy_above_hull_meV_per_atom": 0, "magnetic_order": "none"}, "notes_on_the_results": {"notes": ["The mean ε₁ first rises through zero at 0.91 eV, but with an ε₂ of 20 that is too damped to count as a plasmon. The lowest zero that is sharp, or has little loss, is the plasmon at 13.75 eV.", "Up to 8 eV, the mean ε₂ of the transitions between bands has local peaks of 30 at 1.1 eV, 39 at 2.5 eV and 12 at 5.3 eV. It is already over 1 at 0.3 eV, the lowest energy that is looked at, so no onset is given. A clear window, in which it stays under 1 just above the plasmon, is looked for only where the plasmon lies under 5 eV.", "Between 0.5 and 5 eV, a small sphere of it in water absorbs with its most prominent peak at 4.44 eV, where its cross-section for each volume is 48 μm² per μm³ and ε is −0.59 + 8.9i. The sphere's plasmon needs ε₁ near −3.5 and a small ε₂."]}, "run_times": {"this_property": ["r²SCAN single point with independent-particle optics (4 atoms, 864 k-points, 41 empty bands): 2.5 min on 4 vCPUs (Intel Xeon)."]}}